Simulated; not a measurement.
{"formula": "C12H12CrO6", "space_group": "R3c", "property": "spin–orbit splittings at the band edges", "method": {"name": "r²SCAN with spin–orbit coupling", "program": "dft", "known_error": "In our tests on 11 semiconductors with no atom heavier than tellurium, r²SCAN's split-off energies were typically 5% under the measured ones (in Carrier and Wei, arXiv:cond-mat/0403409), while its gaps are usually too narrow, and its spin splittings have had only one test against measurement (Sakano et al., arXiv:1205.3005)."}, "notes": ["The bands, and so the gap, were made self-consistent with spin–orbit coupling, with no atom moved.", "Coordinates of k are in the reciprocal axes of the conventional cell.", "The remaining notes are on the crystal's structure and ground state.", "In a crystal of molecules, the gap in r²SCAN+rVV10 was typically 35 to 45% narrower than by G₀W₀ in our tests."], "values": {"r²SCAN_gap_without_the_coupling_eV": 3.68, "r²SCAN_gap_with_the_coupling_eV": 3.67, "valence_top_at": "Γ", "conduction_bottom_at": "near k = (0, 0, 0.88)", "valence_spin_splitting_meV": 0, "valence_spin_splitting_coefficient_α_eV_Å": "under 0.05", "conduction_spin_splitting_meV": 0}, "structure": {"cell": {"a": 12.534, "c": 13.065}, "sites": [["Cr", "6a", 0, 0, 0.0029], ["H", "18b", 0.0159, 0.389, 0.096], ["H", "18b", 0.0311, 0.3044, 0.2926], ["H", "18b", 0.1675, 0.4208, 0.3524], ["H", "18b", 0.2081, 0.4371, 0.0391], ["C", "18b", 0.006, 0.4306, 0.0259], ["C", "18b", 0.0475, 0.136, 0.0808], ["C", "18b", 0.0579, 0.1293, 0.8659], ["C", "18b", 0.1302, 0.0577, 0.369], ["O", "18b", 0.0792, 0.2255, 0.1285], ["O", "18b", 0.082, 0.5198, 0.5293]], "relaxed_in": "r²SCAN+rVV10", "starting_structure": "a measured one from the Crystallography Open Database"}, "ground_state": {"method": "r²SCAN+rVV10", "program": "dft", "energy_above_hull_meV_per_atom": 336, "magnetic_order": "none"}, "notes_on_the_results": {"notes": ["Without the coupling, neither edge is a threefold level that lies clear of the other bands, so no split-off energy is given.", "Spins at the valence edge: the band's two branches lie within 1 meV of each other. Near Γ they have no splitting that is linear in k, or one with a coefficient under 0.05 eV Å.", "Spins at the conduction edge: the band's two branches lie within 1 meV of each other. The edge is a valley away from the k-points at which time reversal makes them meet, so it has no linear coefficient."]}, "run_times": {"this_property": ["r²SCAN single point, 2 runs (62 atoms): 14 s (3×3×3 k-mesh) and 18 s (80 k-points) on 16 vCPUs (Intel Xeon).", "r²SCAN single point with band energies, 2 runs (62 atoms, 3×3×3 k-mesh): 30 s (bands at 22 k-points) and 46 s (bands at 31 k-points) on 16 vCPUs (Intel Xeon).", "r²SCAN+SOC single point with band energies (62 atoms, 3×3×3 k-mesh, with a search for the band edges over many further k-points): 3.3 min on 16 vCPUs (Intel Xeon).", "Together these used 81 vCPU-minutes."]}}